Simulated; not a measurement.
{"formula": "BaSrAuP", "space_group": "F-43m", "property": "dielectric response", "method": {"name": "r²SCAN perturbation theory for the field, and r²SCAN+rVV10 finite displacements for the vibrations, at 0 K", "program": "dft"}, "notes": ["In our tests on crystals that have gaps under 1.5 eV and no Pb or Bi, the electronic permittivity was up to 40% off.", "The indices and the reflectance, at normal incidence, hold well below the gap and above the vibrations, and the polarisability is by Clausius and Mossotti's relation.", "The listed frequencies are harmonic, at Γ and transverse, with each degenerate set given once. Stability away from Γ wasn't calculated.", "The static permittivity is for a cell that keeps its shape, so it leaves out any part from a piezoelectric strain.", "The values leave out spin–orbit coupling."], "caution": "Some of these results are doubtful; see the notes after them.", "structure": {"cell": {"a": 7.657}, "sites": [["Ba", "4a", 0, 0, 0], ["Sr", "4b", 0.5, 0.5, 0.5], ["Au", "4c", 0.25, 0.25, 0.25], ["P", "4d", 0.75, 0.75, 0.75]], "relaxed_in": "r²SCAN+rVV10", "starting_structure": "a calculated one from the Alexandria database"}, "values": {"static_permittivity": 32.4, "electronic_permittivity": 15.6, "ionic_permittivity": 16.8, "refractive_index": 3.94, "principal_refractive_indices": [3.945, 3.945, 3.945], "birefringence": 0.0, "reflectance_below_the_gap": 0.355, "electronic_polarisability_Å3_per_formula_unit": 22.2, "static_permittivity_tensor": [[32.4, 0, 0], [0, 32.4, 0], [0, 0, 32.4]], "electronic_permittivity_tensor": [[15.6, 0, 0], [0, 15.6, 0], [0, 0, 15.6]], "born_charges_e": [{"site": "Ba", "mean": 2.73}, {"site": "Sr", "mean": 2.72}, {"site": "Au", "mean": -0.64}, {"site": "P", "mean": -4.81}], "infrared_active_frequencies_cm-1": [71, 111, 154], "permittivity_that_each_adds": [0.25, 0.56, 16.0], "other_optical_frequencies_cm-1": [], "highest_polar_longitudinal_frequency_cm-1": 221}, "ground_state": {"method": "r²SCAN+rVV10", "program": "dft", "energy_above_hull_meV_per_atom": 67, "magnetic_order": "none"}, "notes_on_the_results": {"notes": ["The least direct gap is only 1.15 eV in r²SCAN+rVV10, whose gaps are usually too narrow, so the electronic permittivity and the figures that grow with it may be too large. In our tests r²SCAN's ε∞ was 7% above measurement in GaAs, but 29% in Cu₂O, whose band edge has d states.", "Of the 16.8 that the ions add to the mean permittivity, 16.0 comes from the vibration at 154 cm⁻¹ (kinetic energy 87% P). The lowest vibration that adds 0.1 or more is at 71 cm⁻¹ (57% Au, 23% Ba and 14% Sr), and adds 0.25. The polar vibrations' mean frequency, weighted by what each adds and taken over inverse squares, is 148 cm⁻¹.", "The lowest optical vibration's kinetic energy is 57% Au, 23% Ba and 14% Sr, and the highest one's 87% P.", "The remaining notes are on the crystal's structure and ground state.", "At its size, the gap in r²SCAN+rVV10 is typically 20 to 40% too narrow, by our tests, and can be under half the real one."], "on_the_method": {"known_error": "In our tests against measurements, in r²SCAN, electronic permittivities over 5, in transition metals' compounds, were typically 16% too high (12 crystals), and static ones from 20 to 40 were 16% off (20, mostly measured at room temperature)."}}, "run_times": {"this_property": ["r²SCAN+rVV10 finite-difference Γ-point phonons with their ground state (4 atoms, 6×6×6 k-mesh): 50 s on 4 vCPUs (Intel Xeon).", "r²SCAN DFPT permittivity and Born charges with their ground state (4 atoms, 6×6×6 k-mesh, 10×10×10 k-mesh for the density and further k-points of its own for the field's response): 1.7 min on 4 vCPUs (Intel Xeon).", "Together these used 10 vCPU-minutes."]}}